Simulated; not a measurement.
{"formula": "MnAuS2", "space_group": "R-3m", "property": "relaxed structure and formation energy", "method": {"name": "r²SCAN", "program": "dft", "known_error": "On magnetic metals in our tests, it missed measured formation enthalpies by 0.08 eV per atom and volumes by 2% on average. Its competing phases and elements may have used any of our builds. Put on one zero, their energies agreed within 0.13 meV per atom in nine of ten, but about one magnetic run in fifty ended in another state."}, "notes": ["A learned potential took the relaxation's first steps, and DFT finished it. No distortion of lower symmetry was looked for, except any that an order of spins or orbitals brings, so the crystal may be unstable against one.", "The values with spin–orbit coupling rest on a further run, with no atom moved and the spins started along c. All the others leave it out.", "The hull is built from a list of measured and predicted phases of these elements, in the same method. Most of those were relaxed by a learned potential and then loosely by DFT, which in a few left the potential's cell as it was.", "In our tests the cohesive energies of 22 transition metals missed by 0.4 eV per atom on average, and a compound carries its elements' errors in proportion.", "The states at the Fermi level are averaged over about 0.1 eV.", "Without a U, r²SCAN can turn an insulating sulfide or selenide with moments into a metal, as r²SCAN did GaV₄S₈ in our tests, though most such metals had no gap in HSE06 either.", "r²SCAN can give a metal moments that are too large, or that the real one lacks, and can choose the wrong order."], "caution": "Some of these results are doubtful; see the notes after them.", "structure": {"cell": {"a": 3.598, "c": 21.5}, "sites": [["Mn", "3a", 0, 0, 0], ["Au", "3b", 0, 0, 0.5], ["S", "6c", 0, 0, 0.3937]], "relaxed_in": "r²SCAN", "before_relaxation": {"source": "a calculated one from the Alexandria database", "space_group": "R-3m", "cell": {"a": 3.336, "c": 21.805}, "sites": [["Mn", "3a", 0, 0, 0], ["Au", "3b", 0, 0, 0.5], ["S", "6c", 0, 0, 0.3921]]}}, "values": {"formation_energy_eV_per_atom": -0.611, "energy_above_hull_meV_per_atom": 12, "cohesive_energy_eV_per_atom": 3.75, "band_gap_eV": 0.0, "states_at_fermi_level_per_eV_per_atom": 0.34, "unenhanced_sommerfeld_coefficient_mJ_per_K2_per_mol_of_atoms": 0.81, "density_g_per_cm3": 6.53, "volume_Å3_per_atom": 20.09, "magnetic_order": "ferromagnetic", "kind_of_order_is_decided_in_this_method": false, "net_moment_μB_per_formula_unit": 4.0, "formation_energy_with_spin_orbit_eV_per_atom": -0.603, "band_gap_with_spin_orbit_eV": 0.0, "states_at_fermi_level_with_spin_orbit_per_eV_per_atom": 0.34, "dimensions_of_bonding": 3, "is_polar": false, "nearest_neighbours_Å": {"Au–S": 2.28, "Mn–S": 2.45}, "neighbours": {"Mn": "6 S at 2.45 Å [MnS₆ octahedron, angles 85 to 95°]", "Au": "2 S at 2.28 Å (180° apart)", "S": "1 Au at 2.28 Å and 3 Mn at 2.45 Å"}, "shortest_distances_of_other_pairs_Å": {"Mn–Mn": 3.6, "Au–Au": 3.6}, "lowest_mixture_of_other_formulas": [{"formula": "AuS", "space_group": "C2/m", "share_of_atoms": 0.5, "formation_energy_eV_per_atom": -0.126, "structure_is_from": "our own calculations"}, {"formula": "MnS", "space_group": "F-43m", "share_of_atoms": 0.5, "formation_energy_eV_per_atom": -1.12, "structure_is_from": "the Materials Project"}], "energy_above_that_mixture_meV_per_atom": 12}, "notes_on_the_results": {"notes": ["Through its 6 S, Mn shares edges with 6 Mn. That count leaves out Au.", "The formation energy is relative to antiferromagnetic δ-Mn (lower in r²SCAN than its usual form), fcc Au and orthorhombic S₈.", "The MnS in the mixture lies 45 meV per atom below its usual form, which is in space group Fm-3m (COD 9008675).", "Learned potentials relaxed some other structures of this formula and put them higher, and DFT didn't calculate them. The nearest is in space group P6_3/mmc, and is estimated to lie about 105 meV per atom higher.", "The relaxed crystal is itself among the listed phases, one built by analogy with a form of AuCrS₂.", "The magnetic order is undecided, since the lowest states are too close to rank with confidence.", "The Mn ions lie on a symmetry axis and, by a rough count from the net moment, may have their d level partly filled, and no run started from a Jahn–Teller distortion that alternates from ion to ion. So r²SCAN could have missed a gap that needs such a distortion, or an order of the orbitals or charges."]}, "run_times": {"relaxation_and_ground_state": ["The learned potential PET-OMat, first guess at the structure, which DFT may not use (4 atoms): 12 s on 4 vCPUs (AMD EPYC).", "r²SCAN single point, 12 runs (spin-polarised): from 7 s (4 atoms, 196 k-points) to 24 s (4 atoms, 1,600 k-points, light settings) on 4 vCPUs (AMD EPYC), summing to 2.9 min.", "r²SCAN single point, 4 runs (spin-polarised): from 13 s (8 atoms, 1,568 k-points) to 33 s (16 atoms, 400 k-points, light settings) on 16 vCPUs (AMD EPYC), summing to 97 s.", "r²SCAN relaxation, 4 runs (spin-polarised): from 9 s (8 atoms, 256 k-points, 5 steps) to 16 s (8 atoms, 240 k-points, 7 steps) on 16 vCPUs (AMD EPYC), summing to 49 s.", "r²SCAN relaxation (4 atoms, 512 k-points, spin-polarised, 2 steps): 11 s on 4 vCPUs (AMD EPYC).", "r²SCAN single point with band energies, 2 runs (4 atoms, 3,136 k-points, spin-polarised): 13 s (bands at 31 k-points) and 15 s (bands at 267 k-points) on 16 vCPUs (AMD EPYC).", "r²SCAN single point with density of states (4 atoms, 2,048 k-points, spin-polarised): 9 s on 16 vCPUs (AMD EPYC).", "r²SCAN+SOC single point with density of states (4 atoms, 2,048 k-points): 20 s on 16 vCPUs (AMD EPYC).", "Together these used 67 vCPU-minutes."]}}